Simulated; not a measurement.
{"film": "amorphous La₂O₃", "guest": "Mo", "method": "Plane-wave PAW DFT in our DFT code, at Γ, in fixed periodic cells with one added atom of the guest. Many starts were proposed by a learned potential, and r²SCAN found every structure here, with a cutoff of 330 eV, coarse grids and a held total spin. Energies are single points at those structures, with a free spin and the program's search for lower electronic states, in r²SCAN, r²SCAN+rVV10 and PBEsol at 570 eV, and in HSE06 and DD-PBE0 at 510 eV. (The cutoffs are smooth, and the program's warnings quote their upper ends, 10% higher.) Another method may prefer another site, spin or path than r²SCAN's. DD-PBE0 is PBE0 with 1/ε∞ of exact exchange, here 0.24. A full shell with a wide gap was tested for a magnetic state only in r²SCAN. There is no spin–orbit coupling, and no thermal or zero-point term. A cell's highest filled and lowest empty Kohn–Sham levels are given where they lie at the guest, shifted for its images, which can put them outside the gap.", "cells": "The film is modelled by 6 periodic cells, with no surface, which were chosen from 9 for a low energy and a wide gap. First the learned potential PET-MAD-S 1.6 quenched them from the melt at a median rate of about 400 K/ps, with springs to keep hot anions from pairing. r²SCAN, in an earlier build of our DFT code, then aged each by keeping whichever of over 100 local disturbances lowered it, and r²SCAN+rVV10 relaxed it to zero stress. This record uses 2 of them. Cell 2 is left out, as its film partly crystallised during the searches.", "check_against_measurements": "We found no measured energy of solution or charge level to check these against. Ten ions' bonds in silica, two silicate glasses and As₂Se₃ were a mean of 3.7% from those in X-ray absorption, and mostly too long, which missed our mark of 3%. The measured ions have compensating charges nearby, which these lack, and six are in a glass of another composition.", "known_errors": "Cells scatter by a median 0.14 eV, and in 10 trials another seed's first search moved the stablest energy by a mean of 0.15 eV (each about 6% of a typical one), and at worst by 0.65 eV. In cells four times as large, 9 energies at charge +1 moved by a mean of 0.02 eV (about 1%), 16 at +2 by 0.10 eV (2%), and 10 at higher charges by 0.25 eV (5%), and at worst by 0.53 eV. About a tenth of charged sites have a potential that is centred away from the guest, and can be further off. VASP's r²SCAN, at the same structures, differed from 21 energies of solution by a mean of 0.04 eV (1.5%). A search twice as hard found a site over 0.1 eV lower for 16 of 81 charges, and ended that much higher for 3. Real films have rarer and deeper sites, and other defects, than a few small cells do, and their density may differ.", "film_alone": {"atoms_in_a_cell": {"La": 42, "O": 63}, "density_g_per_cm3": 6.2, "r²SCAN_permittivity_at_Γ_as_a_median_of_three_cells": {"static": 26.45, "optical": 4.24}, "gap_at_Γ_eV": {"r²SCAN": 3.77, "r²SCAN+rVV10": 3.68, "PBEsol": 3.3, "HSE06": 4.79, "DD-PBE0": 5.44}}, "definitions": "An energy of solution is that of moving one atom from its own crystal (bcc Mo, relaxed in each semilocal method on a dense mesh), or from the vacuum, to the lowest site found in a cell. Any electrons go to or from the middle of that method's gap. A real contact sets another Fermi level, and each eV higher adds the charge × 1 eV, so a negative energy needn't mean that the metal dissolves. A charge is the whole cell's, and needn't be the guest's oxidation state. Its images are corrected by Kumagai and Oba's scheme. Charges from 0 to +6 were tried. A learned potential relaxed over 100 starts in a cell, in its voids and its bonds, and at each charge r²SCAN relaxed the lowest few and some others. In cell 3 r²SCAN also started from low sites found there for Pt, Au and Co. The guest replaces no atom, so a slow reaction with the film could end lower. A charge has values only if r²SCAN leaves no loose electron, hole or spin in the film in at least half of the cells, though the film's own bonds may take up or give a pair of electrons. A level under 0 or over the gap lies in a band. Two of the film's atoms count as bonded up to 0.33 Å over their covalent radii's sum, unless both are Si, Ge, B or P and they share two or more N, O or C neighbours. A bond is listed as broken or made only if their distance also changes by over 0.5 Å, and a metal's contacts with metals, Si or Ge aren't listed.", "references'_moments_μB": {"the_free_atom": 6.0}, "methods_agree_on": {"the_sign_from_its_crystal": true, "the_sign_from_the_free_atom": true}, "doubts": ["Some of these results are doubtful; see the notes after them."], "notes_on_the_results": {"doubts": ["At charge +1 in cell 1, a site that was lower only by the film's own settling was passed over.", "At charge +2 in cell 1, in r²SCAN, r²SCAN+rVV10, PBEsol, HSE06 and DD-PBE0, an electron lies in the film, away from the guest.", "At charge +2 in cell 1, the film ends 0.47 eV lower in r²SCAN once the guest is taken out again, and that gain isn't counted.", "At charge +3 in cell 1, the film ends 0.47 eV lower in r²SCAN once the guest is taken out again, and that gain isn't counted.", "At charge +3, the cells' sites rank quite differently in PBEsol than in r²SCAN, so the mean there is probably too high, and its levels unsure.", "At charge +4 in cell 1, the film ends 0.47 eV lower in r²SCAN once the guest is taken out again, and that gain isn't counted.", "At charge +4, the cells' sites rank quite differently in PBEsol and HSE06 than in r²SCAN, so the mean there is probably too high, and its levels unsure.", "At charge +5 in cell 1, the film ends 0.47 eV lower in r²SCAN once the guest is taken out again, and that gain isn't counted.", "At charge +5, the cells' sites rank quite differently in PBEsol and HSE06 than in r²SCAN, so the mean there is probably too high, and its levels unsure.", "At charge +6 in cell 1, the film ends 0.47 eV lower in r²SCAN once the guest is taken out again, and that gain isn't counted.", "At charge +6, the cells' sites rank quite differently in PBEsol than in r²SCAN, so the mean there is probably too high, and its levels unsure."]}, "run_times": ["the guest's starting places, by geometry alone, 2 runs: 7 to 8 s each on 4 vCPUs (AMD EPYC).", "relaxations with a learned potential, and not DFT, 28 runs (106 atoms): 5 to 22 s each on one shared H100.", "relaxations at each charge, in r²SCAN at the searches' cutoff, in our DFT code, 2 runs (106 atoms): 543 to 662 s each on one H200.", "relaxations at each charge, in r²SCAN at the searches' cutoff, in our DFT code, 8 runs (106 atoms): 632 to 8,386 s each on 4 vCPUs (AMD EPYC).", "single points in r²SCAN, then r²SCAN+rVV10, then PBEsol, with the search for lower states, in our DFT code, 14 runs (105 to 106 atoms): 85 to 594 s each on 8 vCPUs (AMD EPYC).", "single points in HSE06, then DD-PBE0, with the search for lower states, in our DFT code, 10 runs (105 to 106 atoms): 14 to 43 s each on one H200.", "relaxations of the film with the guest taken out, in r²SCAN at the searches' cutoff, in our DFT code, 4 runs (105 atoms): 728 to 2,390 s each on 4 vCPUs (AMD EPYC, AMD EPYC 9755).", "single points in r²SCAN, with the search for lower states, in our DFT code, 4 runs (105 atoms): 110 to 656 s each on 8 vCPUs (AMD EPYC, AMD EPYC 9755).", "single points in HSE06, then DD-PBE0, with the search for lower states, in our DFT code, 4 runs (106 atoms): 784 to 6,074 s each on 16 vCPUs (AMD EPYC, Intel Xeon).", "the free atom in r²SCAN, in our DFT code (1 atoms): 24 s on 8 vCPUs (AMD EPYC).", "the free atom in r²SCAN+rVV10, in our DFT code (1 atoms): 32 s on 8 vCPUs (AMD EPYC).", "the free atom in PBEsol, in our DFT code (1 atoms): 15 s on 8 vCPUs (AMD EPYC).", "the free atom in HSE06, in our DFT code (1 atoms): 23 s on 8 vCPUs (AMD EPYC).", "the free atom in DD-PBE0, in our DFT code (1 atoms): 22 s on 8 vCPUs (AMD EPYC).", "the guest's own crystal, relaxed in r²SCAN, in our DFT code (1 atoms): 11 s on 8 vCPUs (AMD EPYC).", "the guest's own crystal, relaxed in r²SCAN+rVV10, in our DFT code (1 atoms): 14 s on 8 vCPUs (AMD EPYC).", "the guest's own crystal, relaxed in PBEsol, in our DFT code (1 atoms): 8 s on 8 vCPUs (AMD EPYC)."]}